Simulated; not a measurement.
{"property": "hyperfine couplings of a paramagnetic defect, as ESR and ENDOR would see them", "host": "bixbyite In₂O₃", "formula": "In2O3", "defect": "Mg on a site of In next to a vacancy of In", "symbol": "Mg_In–v_In", "charge": 0, "spin_S": "1", "lies_on": "site 1 of In's 2 kinds (6 O at a mean 2.18 Å in the crystal) and site 2 of In's 2 kinds (6 O at a mean 2.19 Å in the crystal)", "method": "Every coupling is calculated by DFT, and not measured, in the plane-wave PAW program VASP 6.6.1 (a patched build), with the tensors as in Szász, Hornos, Marsman and Gali (Phys. Rev. B 88, 075202). Each is under its method's name: the screened hybrid HSE06; DD-PBE0, an unscreened hybrid with a share of 1/ε∞ = 0.232 of exact exchange (with ε∞ from r²SCAN in our DFT code); the meta-GGA r²SCAN; or the GGA PBEsol. With less exact exchange a trapped carrier tends to spread further. The cell has 160 sites, on r²SCAN's lattice from our DFT code, with the Γ point alone, a cutoff of 405 eV and the PAW files In_d, Mg_pv and O. The starting structure and the spin came from an earlier search over sites, shapes and spins, in r²SCAN and HSE06 in our DFT code. HSE06 relaxed it at that spin, aiming at forces under 0.05 eV/Å. Each method was then made self-consistent at that one structure and spin, from HSE06's orbitals. The contact term includes VASP's perturbative term for the core's polarisation at O, which VASP finds with a GGA's potential in every method. It leaves out the frozen core's polarisation at In and Mg. The calculation is scalar-relativistic, with no spin–orbit coupling, and so has no g shift and no orbital term. It has no vibrations either. Nuclear spins, moments and abundances are from EasySpin's table, after Stone (IAEA INDC(NDS)-0658 and 0650).", "lab_check": "For nuclei other than transition-metal guests' own, the method passed its check against 73 measured couplings of 45 centres: HSE06's median error in a coupling's size was 7%, with 65 within 30%. DD-PBE0's was 7%, r²SCAN's 10% and PBEsol's 19%. HSE06's median error in 16 measured quadrupole couplings' sizes was 8%, and 58 of 71 centres had the point group of their source's model. Signs weren't checked, and many of the measured values were read from abstracts or from others' tables. Another 8 measured centres have no finished calculation.", "known_error": "In tests in HSE06 on a few centres, the largest coupling of the atom with the most spin changed by up to 7% in a cell twice as large (5 centres, in SiC, AlN, Si₃N₄ and HfO₂), by up to 3% with a higher cutoff and finer grids (9 centres), and by under 1% when relaxed further (10). In the first two of those tests, weaker couplings changed by up to 11% and 6%. All of those were at the Γ point. For five more centres in smaller cells of InGaZnO₄, In₂O₃ and ZnO, three of them at a mean-value point, the higher cutoff and finer grids changed none by over 4%. In narrower gaps the spin reaches further, and the errors are larger: for Se⁺ in Si, in PBEsol, 512 sites on a mesh changed the nearest Si's coupling by about 20%, and a weaker one by over a factor of two. Each PAW file was tested on a few small radicals or free ions, against all-electron X2C in PySCF in the same functional, with the coupling's operator by our own code. Each isotope below has VASP's error in a for the worst test with s-like spin, and for the worst with pure p or d spin, whose a comes from polarisation alone, where there was such a test. Those errors are percentages of the all-electron HSE06 value, and a positive one lies on the side away from zero. With p or d spin, much of r²SCAN's and PBEsol's difference from HSE06 in a is this error in the core's treatment, so b and the atoms' spins compare the functionals more fairly. The field gradients weren't tested in that way. Quadrupole couplings of B, Zn, Ga, Ge and In may be somewhat off. Searching 61 defects again, with three times the random moves, found a lower state at 7 of their 183 stable charges (4%).", "definitions": "Couplings are for H = S·A·I, with the state's whole spin S, and include the sign of the isotope's magnetic moment. The isotropic part a is the contact term. The axial part b is half of the dipolar principal value of largest size, so an axial tensor has a + 2b along its axis and a − b across it. At g = 2, 28.0 MHz splits a line by 1 mT. Vzz is the electric field gradient's principal value of largest size, and η is |Vxx − Vyy|/|Vzz|. In the methods other than HSE06, b and Vzz are from the principal values whose axes lie nearest to HSE06's. An atom's spin is the net spin, in electrons, of all the space that is nearer to it than to any other atom, so a vacancy's is shared among its neighbours. The parts by angular momentum are those within its PAW sphere, which misses much of a diffuse orbital and can take in some of a neighbour's. Places are in Å from the defect's middle. They and the axes are in the Cartesian frame of the primitive cell below. A small v is a vacancy.", "structure_in_HSE06": {"in_words": "One Mg lies on a 6-fold site of In, with 5 O at 2.00 to 2.16 Å. A 6-fold site of In is empty, 4.08 Å from the Mg. Of the host's other atoms, these have drawn together: O–O from 2.96 to 1.21 Å. Of the host's other atoms, these have drawn apart: In–O from 2.18 to 2.96 Å, In–O from 2.21 to 2.97 Å, O–In from 2.23 to 3.04 Å, O–In from 2.21 to 2.99 Å and O–In from 2.23 to 2.99 Å.", "atoms_as_element_x_y_z_spin": ["Mg 1.51 -0.04 -1.37 0.00", "O -0.32 -0.36 1.78 0.95", "O -0.25 0.37 0.81 0.96", "O 2.76 -0.95 -2.63 0.00", "O 0.41 1.42 -2.38 0.00", "O 0.02 -1.30 -2.13 0.00", "O 2.60 1.39 -0.19 0.01", "O 2.31 -1.36 0.14 0.00", "O -2.67 1.60 0.04 0.03", "O -2.70 -1.52 2.68 0.03", "O -2.38 1.49 3.11 0.00", "O -2.39 -1.42 -0.37 0.00"]}, "spin_on_all_atoms_by_element": {"HSE06": {"In": 0.0, "Mg": 0.0, "O": 2.0}, "DD-PBE0": {"In": 0.0, "Mg": 0.0, "O": 2.0}, "r²SCAN": {"In": 0.0, "Mg": 0.0, "O": 2.0}, "PBEsol": {"In": 0.01, "Mg": 0.0, "O": 1.99}}, "isotopes": {"²⁵Mg": {"I": "5/2", "γ/2π_MHz/T": -2.608, "Q_barn": 0.199, "natural_abundance_percent": 10.0, "tests_on_radicals": {"with s-like spin": {"all_electron_a_in_HSE06_MHz": -177, "VASP's_error_percent": {"HSE06": 0, "r²SCAN": -6, "PBEsol": 0}}, "VASP's_error_in_b_in_HSE06_percent": 1}}, "¹⁷O": {"I": "5/2", "γ/2π_MHz/T": -5.774, "Q_barn": -0.0256, "natural_abundance_percent": 0.038, "tests_on_radicals": {"with s-like spin": {"all_electron_a_in_HSE06_MHz": -275, "VASP's_error_percent": {"HSE06": 3, "r²SCAN": 15, "PBEsol": 6}}, "with pure p spin": {"all_electron_a_in_HSE06_MHz": -58.8, "VASP's_error_percent": {"HSE06": 5, "r²SCAN": 69, "PBEsol": 19}}, "VASP's_error_in_b_in_HSE06_percent": 2}}, "¹¹⁵In": {"I": "9/2", "γ/2π_MHz/T": 9.386, "Q_barn": 0.77, "natural_abundance_percent": 95.71, "tests_on_radicals": {"with s-like spin": {"all_electron_a_in_HSE06_MHz": 3007, "VASP's_error_percent": {"HSE06": -3, "r²SCAN": 0, "PBEsol": 1}}, "with pure p spin": {"all_electron_a_in_HSE06_MHz": -489, "VASP's_error_percent": {"HSE06": -3, "r²SCAN": 2, "PBEsol": -2}}, "VASP's_error_in_b_in_HSE06_percent": 0}}}, "about_the_shells": "No symmetry was imposed on the runs. The approximate point group has those of the crystal's operations that keep the nearby atoms within 0.07 Å (0.2 Å in a flexible network, if its bonds match), and the main spins and their couplings within 15%, in HSE06 or on a mesh if one was run. Spins and tensors are averaged over it, since the supercell and its k-point often have less symmetry than the defect. Where they split like nuclei by more than that, the group found is too low. A shell is the nuclei of one element that lie about as far from the defect's middle and whose principal values match within about 5% of the largest, by symmetry or by chance. Its values are their mean, and its place, neighbours and axis are those of one of them. Only the defect's own atoms, those with the most spin and the most strongly coupled are given, and none that lies nearly as close to the defect's image in the next cell. The values are for one frozen structure, whose spin can be gathered on fewer atoms than ESR finds. A real centre that hops or tunnels between like distortions shows their average, and one on another of the host's sites may differ.", "approximate_point_group": "C1", "shells": [{"nucleus": "²⁵Mg", "count": 1, "role": "the defect's own", "place_Å": "1.51 -0.04 -1.37", "from_the_nearest_atom_with_the_most_spin_Å": 2.84, "neighbours": "5 O at 2.00 to 2.16 Å", "spin_on_each_atom": {"HSE06": 0.002, "DD-PBE0": 0.002, "r²SCAN": 0.002, "PBEsol": 0.003}, "isotropic_a_MHz": {"HSE06": 0.16, "DD-PBE0": 0.16, "r²SCAN": 0.15, "PBEsol": 0.07}, "axial_b_MHz": {"HSE06": -0.15, "DD-PBE0": -0.15, "r²SCAN": -0.14, "PBEsol": -0.15}, "principal_values_in_HSE06_MHz": [0.32, 0.31, -0.15], "axis_of_b_in_HSE06": "-0.60 0.08 0.80", "quadrupole_coupling_eQVzz/h_MHz": {"HSE06": 9.24, "DD-PBE0": 9.19, "r²SCAN": 8.6, "PBEsol": 8.45}, "η_in_HSE06": 0.15}, {"nucleus": "¹⁷O", "count": 1, "place_Å": "-0.32 -0.36 1.78", "from_the_nearest_atom_with_the_most_spin_Å": 1.21, "neighbours": "1 O at 1.21 Å", "spin_on_each_atom": {"HSE06": 0.948, "DD-PBE0": 0.946, "r²SCAN": 0.908, "PBEsol": 0.878}, "spin_in_its_sphere_in_HSE06": {"s": 0.015, "p": 0.782}, "isotropic_a_MHz": {"HSE06": -41.2, "DD-PBE0": -38.9, "r²SCAN": -57.6, "PBEsol": -17.9}, "core's_part_of_a_in_HSE06_MHz": 72.2, "axial_b_MHz": {"HSE06": 44.6, "DD-PBE0": 44.4, "r²SCAN": 42.7, "PBEsol": 39.3}, "principal_values_in_HSE06_MHz": [-87.7, -83.9, 48.1], "axis_of_b_in_HSE06": "-0.03 -0.60 0.80", "quadrupole_coupling_eQVzz/h_MHz": {"HSE06": -9.06, "DD-PBE0": -9.07, "r²SCAN": -9.53, "PBEsol": -9.34}, "η_in_HSE06": 0.13}, {"nucleus": "¹⁷O", "count": 1, "role": "the one with the most spin in HSE06", "place_Å": "-0.25 0.37 0.81", "neighbours": "1 O at 1.21 Å", "spin_on_each_atom": {"HSE06": 0.956, "DD-PBE0": 0.954, "r²SCAN": 0.915, "PBEsol": 0.883}, "spin_in_its_sphere_in_HSE06": {"s": 0.015, "p": 0.791}, "isotropic_a_MHz": {"HSE06": -40.8, "DD-PBE0": -38.5, "r²SCAN": -57.3, "PBEsol": -16.8}, "core's_part_of_a_in_HSE06_MHz": 73.0, "axial_b_MHz": {"HSE06": 45.0, "DD-PBE0": 44.8, "r²SCAN": 43.1, "PBEsol": 39.6}, "principal_values_in_HSE06_MHz": [-86.7, -84.9, 49.3], "axis_of_b_in_HSE06": "-0.06 -0.60 0.80", "quadrupole_coupling_eQVzz/h_MHz": {"HSE06": -9.01, "DD-PBE0": -9.02, "r²SCAN": -9.5, "PBEsol": -9.34}, "η_in_HSE06": 0.12}, {"nucleus": "¹¹⁵In", "count": 1, "place_Å": "1.51 0.07 4.06", "from_the_nearest_atom_with_the_most_spin_Å": 3.71, "neighbours": "5 O at 2.09 to 2.16 Å", "spin_on_each_atom": {"HSE06": 0.002, "DD-PBE0": 0.002, "r²SCAN": 0.002, "PBEsol": 0.003}, "spin_in_its_sphere_in_HSE06": {"s": -0.001, "p": -0.001, "d": 0.001}, "isotropic_a_MHz": {"HSE06": -9.41, "DD-PBE0": -9.32, "r²SCAN": -9.97, "PBEsol": -5.39}, "axial_b_MHz": {"HSE06": 0.72, "DD-PBE0": 0.73, "r²SCAN": 0.72, "PBEsol": 0.94}, "principal_values_in_HSE06_MHz": [-10.3, -10.0, -7.97], "axis_of_b_in_HSE06": "0.57 0.06 0.82", "quadrupole_coupling_eQVzz/h_MHz": {"HSE06": 257, "DD-PBE0": 257, "r²SCAN": 242, "PBEsol": 243}, "η_in_HSE06": 0.14}, {"nucleus": "¹¹⁵In", "count": 1, "place_Å": "1.53 2.74 1.10", "from_the_nearest_atom_with_the_most_spin_Å": 2.97, "neighbours": "5 O at 2.09 to 2.16 Å", "spin_on_each_atom": {"HSE06": 0.001, "DD-PBE0": 0.001, "r²SCAN": 0.002, "PBEsol": 0.003}, "spin_in_its_sphere_in_HSE06": {"s": -0.001, "d": 0.001}, "isotropic_a_MHz": {"HSE06": -9.04, "DD-PBE0": -8.95, "r²SCAN": -9.92, "PBEsol": -6.41}, "axial_b_MHz": {"HSE06": 0.72, "DD-PBE0": 0.73, "r²SCAN": 0.74, "PBEsol": 0.95}, "principal_values_in_HSE06_MHz": [-9.91, -9.61, -7.59], "axis_of_b_in_HSE06": "0.61 0.78 -0.11", "quadrupole_coupling_eQVzz/h_MHz": {"HSE06": 324, "DD-PBE0": 324, "r²SCAN": 308, "PBEsol": 310}, "η_in_HSE06": 0.27}, {"nucleus": "¹¹⁵In", "count": 1, "place_Å": "1.54 -2.68 1.57", "from_the_nearest_atom_with_the_most_spin_Å": 3.62, "neighbours": "5 O at 2.08 to 2.18 Å", "spin_on_each_atom": {"HSE06": 0.002, "DD-PBE0": 0.002, "r²SCAN": 0.002, "PBEsol": 0.003}, "spin_in_its_sphere_in_HSE06": {"s": -0.001, "d": 0.001}, "isotropic_a_MHz": {"HSE06": -8.32, "DD-PBE0": -8.27, "r²SCAN": -9.24, "PBEsol": -6.21}, "axial_b_MHz": {"HSE06": 0.77, "DD-PBE0": 0.78, "r²SCAN": 0.79, "PBEsol": 1.0}, "principal_values_in_HSE06_MHz": [-9.22, -8.96, -6.77], "axis_of_b_in_HSE06": "-0.60 0.79 -0.08", "quadrupole_coupling_eQVzz/h_MHz": {"HSE06": 348, "DD-PBE0": 347, "r²SCAN": 330, "PBEsol": 332}, "η_in_HSE06": 0.05}, {"nucleus": "¹⁷O", "count": 1, "place_Å": "-2.67 1.60 0.04", "from_the_nearest_atom_with_the_most_spin_Å": 2.82, "neighbours": "3 In at 2.07 to 2.15 Å", "spin_on_each_atom": {"HSE06": 0.028, "DD-PBE0": 0.029, "r²SCAN": 0.053, "PBEsol": 0.066}, "spin_in_its_sphere_in_HSE06": {"s": 0.001, "p": 0.025}, "isotropic_a_MHz": {"HSE06": -2.88, "DD-PBE0": -2.89, "r²SCAN": -5.03, "PBEsol": -3.29}, "core's_part_of_a_in_HSE06_MHz": 2.08, "axial_b_MHz": {"HSE06": -2.68, "DD-PBE0": -2.77, "r²SCAN": -4.6, "PBEsol": -5.22}, "principal_values_in_HSE06_MHz": [-8.24, -0.29, -0.1], "axis_of_b_in_HSE06": "0.83 -0.45 0.34", "quadrupole_coupling_eQVzz/h_MHz": {"HSE06": 5.87, "DD-PBE0": 5.84, "r²SCAN": 5.15, "PBEsol": 5.09}, "η_in_HSE06": 0.41}, {"nucleus": "¹⁷O", "count": 1, "place_Å": "-2.70 -1.52 2.68", "from_the_nearest_atom_with_the_most_spin_Å": 3.61, "neighbours": "3 In at 2.06 to 2.15 Å", "spin_on_each_atom": {"HSE06": 0.025, "DD-PBE0": 0.026, "r²SCAN": 0.05, "PBEsol": 0.062}, "spin_in_its_sphere_in_HSE06": {"s": 0.001, "p": 0.023}, "isotropic_a_MHz": {"HSE06": -2.6, "DD-PBE0": -2.6, "r²SCAN": -4.56, "PBEsol": -2.93}, "core's_part_of_a_in_HSE06_MHz": 1.9, "axial_b_MHz": {"HSE06": -2.44, "DD-PBE0": -2.52, "r²SCAN": -4.25, "PBEsol": -4.9}, "principal_values_in_HSE06_MHz": [-7.48, -0.24, -0.06], "axis_of_b_in_HSE06": "0.79 0.46 -0.41", "quadrupole_coupling_eQVzz/h_MHz": {"HSE06": 5.88, "DD-PBE0": 5.86, "r²SCAN": 5.19, "PBEsol": 5.13}, "η_in_HSE06": 0.4}], "zero_field_splitting": {"about": "It's for H = D(Sz² − S(S+1)/3) + E(Sx² − Sy²), and has only the electrons' magnetic dipole interaction, in one spin-polarised determinant. That leaves out spin–orbit coupling, which matters beside heavier atoms, or where two spins share one atom or a diatomic. It isn't corrected for spin contamination, which can change it by tens of per cent. A D or an E under about 150 MHz can be wholly the supercell's, and where E is near D/3, D's sign means little. Unless symmetry makes it zero, a small E beside a large D is rough, and is given only as a bound. It missed its check against 8 measured centres in diamond, SiC and h-BN: HSE06's median error in D's size was 42%, with 6 too large, and PBEsol's was 23%.", "D_MHz": {"HSE06": 55889, "DD-PBE0": 55336, "r²SCAN": 51960, "PBEsol": 43135}, "size_of_E_MHz": {"HSE06": "under 770", "DD-PBE0": "under 770", "r²SCAN": "under 740", "PBEsol": "under 620"}, "axis_in_HSE06": "-0.05 -0.60 0.80"}, "agreement_between_methods": {"about": "Each is against HSE06. The overlap is 1 − Σ|s − s′|/Σ(|s| + |s′|) over all atoms, and is 1 where their spins are the same. The counts and the mean are over the shells above that have a principal value of 5 MHz or more in HSE06, and the mean is of the changes' sizes, in the principal value whose axis lies nearest to that of HSE06's largest. DD-PBE0 has nearly HSE06's share of exact exchange in this host, so their agreement is little test.", "DD-PBE0": {"overlap_of_the_atoms'_spins": 1.0, "shells_with_the_same_sign_of_a": "7 of 7", "same_strongest_shell": true, "mean_change_in_the_largest_principal_value_percent": 2}, "r²SCAN": {"overlap_of_the_atoms'_spins": 0.96, "shells_with_the_same_sign_of_a": "7 of 7", "same_strongest_shell": true, "mean_change_in_the_largest_principal_value_percent": 30}, "PBEsol": {"overlap_of_the_atoms'_spins": 0.93, "shells_with_the_same_sign_of_a": "7 of 7", "same_strongest_shell": false, "mean_change_in_the_largest_principal_value_percent": 40}}, "host_crystal": {"space_group": "Ia-3", "primitive_cell_Å": ["5.0785 5.0785 5.0785", "5.0785 -5.0785 -5.0785", "-5.0785 5.0785 -5.0785"], "supercell_matrix": [[-1, 1, 0], [-1, -1, -2], [-1, -2, -1]], "nearest_image_Å": 14.4}, "run_times": ["a rough start in PBEsol or PBEsol+U, an HSE06 relaxation, and the couplings in HSE06 and then in the three other methods, in VASP (159 atoms): 7,679 s on 32 vCPUs (Intel Xeon)."]}